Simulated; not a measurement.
{"formula": "MgGa2Te4", "space_group": "I-4", "property": "second-order optical susceptibility", "method": {"name": "r²SCAN perturbation theory to third order, for the electrons at low frequency with the ions held, on the structure from r²SCAN+rVV10", "program": "The DFT code, with our own scripts for the figures over directions", "known_error": "In our tests on 17 crystals with gaps over 1.5 eV in r²SCAN, a main entry was typically 15% from the one measured with infrared light and at worst 3 times it, in NaNO₂, and small entries were far rougher."}, "notes": ["The response has local fields but no excitons, and keeps r²SCAN's own gap, which is about 1.8 eV on its k-mesh, though a mesh can miss the band edges.", "d is half of χ⁽²⁾, in Voigt's notation with x, y and z along a, b and c. Symmetry, and Kleinman's at low frequency, gives the entries that aren't listed, and all change sign in the inverted crystal.", "A powder's d is Kurtz and Perry's root mean square over orientations, which ignores phase matching. The largest d is a size, without its sign.", "The values leave out spin–orbit coupling.", "The remaining notes are on the crystal's structure and ground state.", "The gap in r²SCAN+rVV10 is typically 20 to 30% too narrow, by our tests.", "With spin–orbit coupling a gap in r²SCAN+rVV10 is usually too narrow, so it needn't be nearer the real one than the gap without."], "values": {"powder_d_pm_per_V": 61.1, "largest_d_with_pump_and_harmonic_polarised_alike_pm_per_V": 83.5, "light_polarised_for_that_d": "at θ = 55° from z and φ = −38° from x", "d_pm_per_V": {"d14": 70.1, "d31": -18.0}, "refractive_indices_for_light_polarised": {"across c": 2.757, "along c": 2.829}, "miller_ratio_pm_per_V": 0.2}, "structure": {"cell": {"a": 6.17, "c": 11.737}, "sites": [["Mg", "2a", 0, 0, 0], ["Ga", "2b", 0, 0, 0.5], ["Ga", "2c", 0, 0.5, 0.25], ["Te", "8g", 0.2274, 0.2487, 0.6369]], "relaxed_in": "r²SCAN+rVV10", "starting_structure": "a calculated one, made by putting other elements into a structure from the Materials Project or the Crystallography Open Database and relaxing it with the learned potential PET-OMat"}, "ground_state": {"method": "r²SCAN+rVV10", "program": "dft", "energy_above_hull_meV_per_atom": 0, "magnetic_order": "none"}, "notes_on_the_results": {"notes": ["Miller's ratio is the powder's d over the cube of the mean linear susceptibility. The run bounds its own numerical error at 0.07 pm/V in an entry of d."]}, "run_times": {"this_property": ["r²SCAN DFPT Raman tensors and χ⁽²⁾ with their ground state (7 atoms, 4×4×4 k-mesh, 7×7×7 k-mesh for the density and further k-points of its own for the field's response): 2.5 min on 16 vCPUs (AMD EPYC)."]}}